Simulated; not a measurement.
{"formula": "BaCe2O4", "space_group": "Pnma", "property": "dielectric response", "method": {"name": "r²SCAN+U (U = 1 eV on Ce) finite displacements for the vibrations and the Born charges, by forces and Berry phases, and HSE06 perturbation theory for the electronic permittivity, at 0 K, in its magnetic order", "program": "dft", "known_error": "In our tests of this method on magnetic insulators in which HSE06 gave a value, most of them with a U, the electronic permittivity was typically 5% from the measured one (12 crystals, whose mean errors reached 10%), and the static one typically 7% (15, many measured at room temperature, whose mean errors reached 21%)."}, "notes": ["Perturbation theory here doesn't take r²SCAN with spin, so the electronic permittivity is HSE06's, on the same structure.", "The indices and the reflectance, at normal incidence, hold well below the gap and above the vibrations, and the polarisability is by Clausius and Mossotti's relation. A single permittivity is a mean over directions, and the single index and the reflectance follow from the mean electronic permittivity. The principal indices are listed lowest first, and the birefringence is their spread.", "Tensors have x along a and y in the plane of a and b, and a Born tensor is that of the atom at its site's listed position, with a row for each direction of the field. An element's sites are numbered in the structure's order.", "The listed frequencies are harmonic, at Γ and transverse, with each degenerate set given once. Stability away from Γ wasn't calculated.", "The remaining notes are on the crystal's structure and ground state.", "In our tests on UO₂, CeO₂ and CeF₃, the gap in r²SCAN+U was about 1 to 3 eV too narrow (against the measured gaps in Chen and Kaltsoyannis, J. Phys. Chem. C 126, 11426, 2022; Lukens et al., Chemical Science, 2023; and Itoh et al., Journal of Luminescence, 2009).", "r²SCAN+U can choose the wrong magnetic order, or give one to a crystal that really has none."], "caution": "Some of these results are doubtful; see the notes after them.", "structure": {"cell": {"a": 10.675, "b": 3.645, "c": 12.57}, "sites": [["Ba", "4c", 0.249, 0.25, 0.1472], ["Ce", "4c", 0.0766, 0.25, 0.8878], ["Ce", "4c", 0.0795, 0.25, 0.3874], ["O", "4c", 0.0706, 0.25, 0.5765], ["O", "4c", 0.2878, 0.25, 0.8256], ["O", "4c", 0.3768, 0.25, 0.5181], ["O", "4c", 0.4857, 0.25, 0.2834]], "relaxed_in": "r²SCAN+U (U = 1 eV on Ce)", "starting_structure": "a calculated one from the Materials Project"}, "values": {"static_permittivity": 23.6, "electronic_permittivity": 4.07, "ionic_permittivity": 19.5, "refractive_index": 2.02, "principal_refractive_indices": [1.997, 2.016, 2.035], "birefringence": 0.038, "reflectance_below_the_gap": 0.114, "electronic_polarisability_Å3_per_formula_unit": 14.8, "static_permittivity_tensor": [[25.2, 0, 0], [0, 24.3, 0], [0, 0, 21.3]], "electronic_permittivity_tensor": [[3.99, 0, 0], [0, 4.14, 0], [0, 0, 4.07]], "born_charges_e": [{"site": "Ba", "mean": 2.73, "tensor": [[2.89, 0, 0.12], [0, 2.6, 0], [0, 0, 2.69]]}, {"site": "Ce1", "mean": 3.88, "tensor": [[3.57, 0, -0.28], [0, 4.38, 0], [-0.12, 0, 3.67]]}, {"site": "Ce2", "mean": 3.98, "tensor": [[3.62, 0, -0.18], [0, 4.14, 0], [-0.11, 0, 4.2]]}, {"site": "O1", "mean": -2.65, "tensor": [[-2.51, 0, 0.09], [0, -2.82, 0], [0.07, 0, -2.61]]}, {"site": "O2", "mean": -2.66, "tensor": [[-3.1, 0, -0.01], [0, -2.81, 0], [-0.1, 0, -2.07]]}, {"site": "O3", "mean": -2.57, "tensor": [[-2.39, 0, 0.01], [0, -2.73, 0], [0.01, 0, -2.58]]}, {"site": "O4", "mean": -2.72, "tensor": [[-2.09, 0, 0.62], [0, -2.77, 0], [0.7, 0, -3.3]]}], "infrared_active_frequencies_cm-1": [58, 59, 63, 74, 85, 92, 111, 116, 125, 127, 153, 155, 162, 182, 209, 222, 228, 230, 238, 239, 272, 280, 290, 327, 335, 344, 404, 406, 474, 475, 517, 527], "permittivity_that_each_adds": [0.22, 1.23, 0.07, 0.04, 0.05, 0.0, 1.21, 1.02, 0.82, 0.37, 0.11, 0.01, 0.0, 0.31, 6.14, 0.74, 0.05, 3.42, 2.2, 0.38, 0.02, 0.01, 0.0, 0.44, 0.23, 0.39, 0.0, 0.01, 0.0, 0.01, 0.0, 0.02], "other_optical_frequencies_cm-1": [47, 49, 56, 57, 63, 71, 75, 80, 82, 82, 95, 95, 98, 102, 116, 134, 144, 147, 153, 168, 168, 182, 198, 216, 226, 231, 237, 241, 248, 249, 251, 260, 267, 273, 292, 295, 302, 303, 331, 335, 336, 336, 340, 345, 405, 417, 480, 530, 537], "highest_polar_longitudinal_frequency_cm-1": 555}, "ground_state": {"method": "r²SCAN+U", "program": "dft", "energy_above_hull_meV_per_atom": 0, "magnetic_order": "ferromagnetic", "kind_of_order_is_decided_in_this_method": false}, "notes_on_the_results": {"notes": ["Of the 19.5 that the ions add to the mean permittivity, 6.14 comes from the vibration at 209 cm⁻¹ (kinetic energy 87% O and 12% Ce), 3.42 from that at 230 cm⁻¹ (77% O and 22% Ce) and 2.20 from that at 238 cm⁻¹ (84% O and 16% Ce). The lowest vibration that adds 0.1 or more is at 58 cm⁻¹ (56% Ba and 42% Ce), and adds 0.22. The polar vibrations' mean frequency, weighted by what each adds and taken over inverse squares, is 141 cm⁻¹.", "The lowest optical vibration's kinetic energy is 55% Ba and 40% Ce, and the highest one's 96% O.", "Where the gap without exact exchange is narrow or closed, as it is here, HSE06's electronic permittivity can be far off.", "The structure's symmetry forbids piezoelectricity.", "For comparison, the crystal was relaxed again and calculated wholly in PBEsol, with a U of 4 eV on Ce. Its volume there is 2.0% smaller. Its gap on the k-mesh is then 1.40 eV. That gives a mean electronic permittivity of 4.73 and a static one of 26.7, with the lowest vibration at 45 cm⁻¹. That relaxation, and any run in PBEsol with phonons or Berry phases, count in this record's times, but not in its values.", "The remaining notes are on the crystal's structure and ground state.", "Learned potentials relaxed some other structures of this formula and put them higher, and DFT didn't calculate them, so one may still be lower.", "The magnetic order is undecided, since the lowest states are too close to rank with confidence.", "The gap depends on the order: in r²SCAN+U and on the same k-points, another state, with opposed spins and no net moment, has a gap that is 0.12 eV wider."]}, "run_times": {"this_property": ["r²SCAN+U finite-difference Γ-point phonons with their ground state (28 atoms, 90 k-points, spin-polarised): 75 min on 16 vCPUs (AMD EPYC).", "r²SCAN+U single point with Berry-phase polarisation, 29 runs (28 atoms, 120 k-points, spin-polarised): 4.9 to 12 min each on 16 vCPUs, summing to 4.1 h.", "HSE06 single point (28 atoms, 20 k-points, spin-polarised): 18 min on 16 vCPUs (AMD EPYC).", "HSE06 DFPT permittivity and Born charges with their ground state (28 atoms, 20 k-points, spin-polarised): 2.6 h on 32 vCPUs (AMD EPYC).", "PBEsol+U single point, 2 runs (28 atoms, 20 k-points, spin-polarised): 90 s to 5.5 min each on 4 vCPUs (AMD EPYC).", "PBEsol+U single point (28 atoms, 90 k-points, spin-polarised): 92 s on 16 vCPUs (AMD EPYC).", "PBEsol+U search for the lowest filling of the orbitals (28 atoms, 6 k-points, spin-polarised, light settings): 89 s on 4 vCPUs (AMD EPYC).", "PBEsol+U relaxation (28 atoms, 20 k-points, spin-polarised, 7 steps): 3.2 min on 16 vCPUs (AMD EPYC).", "PBEsol+U single point with band energies, 2 runs (28 atoms, 90 k-points, spin-polarised): 60 s (bands at 11 k-points) and 84 s (bands at 53 k-points) on 16 vCPUs (AMD EPYC).", "PBEsol+U DFPT Γ-point phonons, permittivity and Born charges with their ground state (28 atoms, 40 k-points, 160-point k-mesh for the field's response in a reduced basis, spin-polarised): 64 min on 16 vCPUs (AMD EPYC).", "Together these used 194 vCPU-hours."]}}